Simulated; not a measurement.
{"formula": "AgScP2Se6", "space_group": "P-31c", "property": "phonon spectrum", "method": {"name": "harmonic phonons by finite displacements in r²SCAN+rVV10", "program": "The DFT code for the forces and phonopy 4.13 for the interpolation, with our own scripts for the force constants and sums", "known_error": "In our tests of r²SCAN on insulators without moments, the highest optical frequency at Γ, without any longitudinal shift, was typically 1.3% from the measured one (91 crystals) and the entropy at 298 K 1.2% (62), with nine in ten within about 6 and 4%, but one soft polar mode was 30% too low."}, "notes": ["The force constants are from frozen waves at 4 distinct wavevectors, on a superlattice that is at least 12 Å across.", "The LO–TO splitting is from Born charges and ε∞ found by perturbation theory with r²SCAN.", "The sums over the modes are given whether or not the crystal survives to each temperature, and leave out anharmonicity and thermal expansion.", "An instability between the calculated wavevectors could be missed, as could a weak one to a uniform strain.", "The Debye temperature is that of a Debye spectrum with the same mean frequency, and can lie far from the usual one, which rests on the sound waves.", "The dispersion's lines are in the reciprocal axes of the conventional cell, and run from Γ up to the wave that doubles the primitive cell. A point with * is interpolated, which is least sure for the lowest branches, and can make a real mode imaginary. At ζ = 0 the longitudinal modes have their shift for that direction.", "The remaining notes are on the crystal's structure and ground state.", "r²SCAN+rVV10 puts Cu's and Ag's filled d levels too high, so such a compound's gap is typically 0.6 to 1.1 eV too narrow, and can close."], "caution": "Some of these results are doubtful; see the notes after them.", "structure": {"cell": {"a": 6.465, "c": 13.42}, "sites": [["Ag", "2c", "1/3", "2/3", 0.25], ["Sc", "2a", 0, 0, 0.25], ["P", "4f", "1/3", "2/3", 0.6668], ["Se", "12i", 0.0212, 0.3308, 0.6194]], "relaxed_in": "r²SCAN+rVV10", "starting_structure": "a calculated one from the Materials Project"}, "values": {"has_imaginary_modes": false, "highest_frequency_cm-1": 484, "optical_frequencies_at_gamma_cm-1": [23, 23, 31, 32, 35, 35, 37, 37, 45, 76, 76, 77, 77, 84, 89, 105, 107, 114, 114, 115, 115, 118, 118, 118, 118, 145, 145, 145, 145, 145, 148, 151, 155, 159, 159, 160, 160, 218, 219, 225, 225, 227, 227, 259, 262, 323, 326, 435, 435, 436, 436, 443, 443, 444, 444, 483, 484], "frequencies_at_zone_boundary_cm-1": {"A": [17, 17, 17, 17, 26, 26, 36, 36, 36, 36, 36, 36, 76, 76, 76, 76, 87, 87, 106, 106, 115, 115, 115, 115, 117, 117, 117, 117, 145, 145, 145, 145, 146, 146, 153, 153, 160, 160, 160, 160, 218, 218, 226, 226, 226, 226, 262, 262, 326, 326, 435, 435, 435, 435, 444, 444, 444, 444, 484, 484], "M": [27, 30, 30, 31, 34, 35, 48, 48, 53, 54, 72, 75, 76, 79, 90, 91, 94, 98, 99, 100, 101, 101, 111, 112, 115, 116, 117, 119, 132, 133, 140, 142, 148, 148, 149, 150, 162, 163, 170, 171, 211, 211, 231, 231, 242, 245, 246, 246, 310, 310, 445, 446, 447, 450, 452, 453, 458, 459, 483, 484], "L": [29, 29, 31, 31, 35, 35, 49, 49, 52, 52, 73, 73, 79, 79, 90, 90, 96, 96, 100, 100, 100, 100, 111, 111, 115, 115, 119, 119, 133, 133, 141, 141, 148, 148, 150, 150, 162, 162, 171, 171, 211, 211, 231, 231, 244, 244, 246, 246, 310, 310, 446, 446, 447, 447, 454, 454, 458, 458, 483, 483]}, "dispersion_cm-1": {"(ζ, 0, 0)": {"ζ = 0": [0, 0, 0, 23, 23, 31, 32, 35, 37, 37, 38, 45, 76, 76, 77, 77, 84, 89, 105, 107, 114, 114, 115, 115, 118, 118, 118, 122, 145, 145, 145, 145, 145, 148, 151, 155, 159, 160, 160, 160, 218, 219, 225, 227, 227, 247, 259, 262, 323, 326, 435, 436, 436, 443, 443, 443, 444, 453, 483, 484], "ζ = 1/4*": [17, 25, 27, 29, 34, 35, 38, 43, 45, 51, 60, 64, 76, 82, 82, 84, 88, 90, 96, 99, 106, 108, 113, 115, 118, 119, 121, 124, 132, 133, 140, 141, 148, 150, 151, 153, 160, 162, 167, 167, 215, 215, 228, 229, 237, 246, 255, 256, 315, 315, 440, 441, 444, 445, 448, 449, 450, 456, 483, 484], "ζ = 1/2": [27, 30, 30, 31, 34, 35, 48, 48, 53, 54, 72, 75, 76, 79, 90, 91, 94, 98, 99, 100, 101, 101, 111, 112, 115, 116, 117, 119, 132, 133, 140, 142, 148, 148, 149, 150, 162, 163, 170, 171, 211, 211, 231, 231, 242, 245, 246, 246, 310, 310, 445, 446, 447, 450, 452, 453, 458, 459, 483, 484]}, "(ζ, ζ, 0)": {"ζ = 0": [0, 0, 0, 23, 23, 31, 32, 35, 37, 37, 38, 45, 76, 76, 77, 77, 84, 89, 105, 107, 114, 114, 115, 115, 118, 118, 118, 122, 145, 145, 145, 145, 145, 148, 151, 155, 159, 160, 160, 160, 218, 219, 225, 227, 227, 247, 259, 262, 323, 326, 435, 436, 436, 443, 443, 443, 444, 453, 483, 484], "ζ = 1/3*": [31, 31, 33, 33, 33, 33, 53, 59, 63, 63, 70, 70, 74, 79, 80, 80, 95, 95, 98, 98, 106, 106, 108, 108, 118, 118, 119, 119, 121, 121, 142, 144, 147, 147, 154, 154, 164, 167, 174, 174, 211, 211, 233, 233, 241, 241, 242, 242, 310, 310, 448, 448, 451, 451, 454, 454, 455, 456, 483, 483], "ζ = 1/2": [27, 30, 30, 31, 34, 35, 48, 48, 53, 54, 72, 75, 76, 79, 90, 91, 94, 98, 99, 100, 101, 101, 111, 112, 115, 116, 117, 119, 132, 133, 140, 142, 148, 148, 149, 150, 162, 163, 170, 171, 211, 211, 231, 231, 242, 245, 246, 246, 310, 310, 445, 446, 447, 450, 452, 453, 458, 459, 483, 484]}, "(0, 0, ζ)": {"ζ = 0": [0, 0, 0, 23, 23, 31, 33, 35, 35, 37, 37, 45, 76, 76, 77, 77, 85, 89, 105, 107, 114, 114, 115, 115, 118, 118, 118, 118, 145, 145, 145, 145, 145, 148, 151, 155, 159, 159, 160, 160, 218, 219, 225, 225, 227, 227, 262, 262, 326, 327, 435, 435, 436, 436, 443, 443, 444, 444, 483, 484], "ζ = 1/4*": [9, 9, 15, 22, 22, 30, 34, 35, 35, 37, 37, 43, 76, 76, 77, 77, 86, 88, 106, 107, 114, 114, 115, 115, 117, 117, 118, 118, 145, 145, 145, 145, 145, 147, 152, 155, 159, 159, 160, 160, 218, 219, 225, 225, 226, 226, 262, 262, 326, 327, 435, 435, 436, 436, 443, 443, 444, 444, 483, 484], "ζ = 1/2": [17, 17, 17, 17, 26, 26, 36, 36, 36, 36, 36, 36, 76, 76, 76, 76, 87, 87, 106, 106, 115, 115, 115, 115, 117, 117, 117, 117, 145, 145, 145, 145, 146, 146, 153, 153, 160, 160, 160, 160, 218, 218, 226, 226, 226, 226, 262, 262, 326, 326, 435, 435, 435, 435, 444, 444, 444, 444, 484, 484]}}, "density_of_states": {"bin_width_cm-1": 25, "percent_of_modes": [1, 12, 7, 12, 14, 10, 10, 0, 3, 8, 2, 0, 3, 0, 0, 0, 0, 8, 5, 3]}, "mean_frequency_cm-1": 183, "mean_frequency_by_element_cm-1": {"Ag": 39, "Sc": 208, "P": 377, "Se": 138}, "debye_temperature_of_the_mean_frequency_K": 351, "widest_gap_cm-1": 108, "branch_groups": [{"branches": 40, "range_cm-1": [0, 174], "kinetic_energy_percent": {"Se": 76, "Ag": 15}}, {"branches": 2, "range_cm-1": [211, 219], "kinetic_energy_percent": {"Se": 92}}, {"branches": 6, "range_cm-1": [225, 262], "kinetic_energy_percent": {"Sc": 69, "Se": 30}}, {"branches": 2, "range_cm-1": [310, 327], "kinetic_energy_percent": {"P": 56, "Se": 36}}, {"branches": 8, "range_cm-1": [435, 459], "kinetic_energy_percent": {"P": 83, "Se": 16}}, {"branches": 2, "range_cm-1": [483, 484], "kinetic_energy_percent": {"P": 96}}], "zero_point_energy_meV_per_atom": 34.0, "vibrational_free_energy_meV_per_atom": {"50 K": 33, "100 K": 27, "200 K": 4, "298 K": -29, "600 K": -173, "1000 K": -423}, "vibrational_entropy_J_per_K_mol_atoms": {"50 K": 6.7, "100 K": 15.4, "200 K": 28.1, "298 K": 36.9, "600 K": 53.4, "1000 K": 66.0}, "isochoric_heat_capacity_J_per_K_mol_atoms": {"50 K": 9.3, "100 K": 15.7, "200 K": 20.8, "298 K": 22.8, "600 K": 24.3, "1000 K": 24.7}, "isochoric_specific_heat_at_298_K_J_per_g_K": 0.331, "mean_on_site_force_constant_N_per_m": {"Ag": 14, "Sc": 129, "P": 293, "Se": 122}, "rms_displacement_along_one_axis_at_298_K_Å": {"Ag": 0.256, "Sc": 0.115, "P": 0.105, "Se": 0.122}, "rms_displacement_along_one_axis_at_0_K_Å": {"Ag": 0.069, "Sc": 0.05, "P": 0.047, "Se": 0.046}, "rms_displacement_by_axis_at_298_K_Å": {"Ag": {"c": 0.267, "perpendicular to c": 0.25}, "Sc": {"c": 0.133, "perpendicular to c": 0.105}, "P": {"c": 0.114, "perpendicular to c": 0.1}, "Se": {"c": 0.133, "perpendicular to c": 0.116}}}, "ground_state": {"method": "r²SCAN+rVV10", "program": "dft", "energy_above_hull_meV_per_atom": 0, "magnetic_order": "none"}, "notes_on_the_results": {"notes": ["The optical frequencies at Γ are without the shift of the longitudinal modes, which takes none above the highest.", "The zone's boundary is listed only where a wave doubles the cell. The softest mode there has 61% of its kinetic energy on Se and 25% on Ag, and moves the atoms mostly perpendicular to c. Ag moves furthest.", "The displacements are rough, since they rest on long waves that slide layers, chains or molecules past one another."]}, "run_times": {"this_property": ["r²SCAN+rVV10 single point, 50 runs: from 13 s (20 atoms, 96 k-points) to 2.1 min (40 atoms, 48 k-points) on 16 vCPUs (AMD EPYC), summing to 67 min.", "r²SCAN DFPT permittivity and Born charges with their ground state (20 atoms, 48 k-points, further k-points of its own for the field's response): 80 s on 16 vCPUs (AMD EPYC).", "phonopy, phonon spectrum and thermal properties from given force constants (20 atoms): 4 s on 4 vCPUs (AMD EPYC).", "phonopy, phonon density of states from given force constants (20 atoms): 3 s on 4 vCPUs (AMD EPYC).", "phonopy, phonon dispersion from given force constants (20 atoms): 1 s on 4 vCPUs (AMD EPYC).", "Together these used 18 vCPU-hours."]}}